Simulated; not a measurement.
{"formula": "BaGe4O9", "space_group": "P321", "property": "point defect", "of": {"defect": "N on O's site", "site": ["O", "6g", 0.1115, 0.7868, 0.6916]}, "method": {"name": "r²SCAN supercell at one k-point, searched from several starting structures in PBEsol, corrected for its size, and set against HSE06's band edges", "program": "VASP 6.6.1, with our DFT code for the band edges and the permittivity, and pydefect 0.10.1 for the correction", "known_error": "Twenty-four acceptors' levels were 0.26 eV from measured ones on average, and mostly too deep; formation energies were 0.5 eV off for Schottky and Frenkel pairs, nearly all in halides, and a like calculation of neutral oxygen vacancies was 0.8 eV off."}, "notes": ["Only the nearest neighbours are listed, so longer bonds may be left out.", "The remaining notes are on the crystal's structure and ground state.", "The gap in r²SCAN is typically 20 to 30% too narrow, by our tests."], "caution": "Some of these results are doubtful; see the notes after them.", "structure": {"cell": {"a": 11.649, "c": 4.755}, "sites": [["Ba", "3e", 0.332, 0, 0], ["Ge", "1a", 0, 0, 0], ["Ge", "2d", "1/3", "2/3", 0.1011], ["Ge", "3f", 0.821, 0, 0.5], ["Ge", "6g", 0.1498, 0.6625, 0.5916], ["O", "3f", 0.5179, 0, 0.5], ["O", "6g", 0.0636, 0.1519, 0.2352], ["O", "6g", 0.1115, 0.7868, 0.6916], ["O", "6g", 0.182, 0.5885, 0.8753], ["O", "6g", 0.2501, 0.5137, 0.3256]], "relaxed_in": "r²SCAN", "starting_structure": "a calculated one from the Materials Project"}, "values": {"stable_charges": null, "transition_levels": null, "formation_energy_with_fermi_level_at_valence_band_top_eV": null, "formation_energy_with_fermi_level_in_mid_gap_eV": null}, "ground_state": {"method": "r²SCAN", "program": "our DFT code", "energy_above_hull_meV_per_atom": 0, "magnetic_order": "none"}, "notes_on_the_results": {"notes": ["Charges from +3 to −1 were calculated, in a supercell of 84 atoms whose images lie 9.5 Å apart. There, at one mean-value k-point, away from Γ, VASP relaxed 16 defect structures with PBEsol, and then, with r²SCAN, the best at each charge that the defect held. A relaxation stops, often at its first step in the second functional, once it is predicted to gain under 4 meV more in the first or 8 meV in the second, and that gain is counted. One that runs out of steps may have up to 50 meV left. The size correction (after Kumagai and Oba) uses a static permittivity of 9.8 to 12.0 by axis. Of three sites it is on the one that is lowest at a charge of −1, by 0.03 and 0.20 eV in PBEsol. Its other charges were started only there, and on another site its levels may differ. Of the nine sites that O has, only three were calculated.", "The band edges are HSE06's, by our DFT code, 5.2 eV apart. Aligned by the mean electrostatic potential, HSE06's valence-band top lies 0.82 eV below r²SCAN's, and its conduction-band bottom 0.34 eV above r²SCAN's, whose gap is 4.04 eV with the supercell's settings. Unless it is said below, a deep level stays put while those edges move, so its depth changes by that edge's shift.", "The defect's levels aren't settled, since at a charge of +3 and +2 the whole cell rearranged. Started from the same rearrangement, the perfect supercell gains nothing that matters in PBEsol, so the rearrangement is the defect's own, and reaches too far for this cell.", "The study goes on without counting those runs of the defect, so none of the numbers below is settled. That leaves no calculated state at a charge of +3 and +2, though one there may be stable. It may lie far lower, so any formation energy below may be far too high, and any charge beyond those that were calculated is a guess. As the Fermi level rises through the gap, the defect's charge goes from +1 to 0, then −1. (+1/0) lies 1.49 eV above the valence-band top and 3.71 eV below the conduction-band bottom. (0/−1) lies 2.60 eV above the valence-band top and 2.60 eV below the conduction-band bottom. A missing state could only deepen the acceptor level.", "At a charge of −1, it has 2 Ge at 1.77 Å, where O had 2 Ge at 1.78 Å. At a charge of 0, with one unpaired electron and 80% of the atoms' spin on one N, it has 2 Ge at 1.85 Å, where O had 2 Ge at 1.78 Å. At a charge of +1, it has 1 O at 1.59 Å and 2 Ge at 1.89 Å, where O had 2 Ge at 1.78 Å, and lies 0.6 Å off the site, and 2 O atoms have moved 0.6 to 0.7 Å towards the defect's site.", "Formation energy, not settled: 2.75 eV with the Fermi level in mid-gap (1.26 eV at the valence-band top and 0.15 eV at the conduction-band bottom), under the conditions of growth that favour the defect most, with chemical potentials, counted from the elements at 0 K, of −1.03 eV for N and −2.81 eV for O, in equilibrium with elemental Ge, N₂ gas at 1000 K and 1 bar and solid BaGeO₃ from OQMD.", "At a charge of −1 the defect can capture a hole from the valence-band top, which frees 2.60 eV. Its luminescence isn't settled, since its levels aren't, so these numbers are only for information. The atoms then move, by 3.3 amu^½ Å in mass-weighted distance, and give 1.25 eV to phonons, so the emission peaks at 1.36 eV. Of that relaxation, 0.39 eV is the correction for the cell's size, mostly for the ions' polarisation beyond it. The motion and its forces are only those within the cell. By the forces that set off that motion, the phonons' mean energy is 58 meV, and so the Huang–Rhys factor is 21. That makes the band 0.63 eV wide at half its height in the cold, and 0.70 eV at 300 K. The two states' parabolas cross 0.37 eV up, which is the classical barrier to capture without light. Any error in HSE06's gap passes into these energies.", "At a charge of +3 and +2 at least one starting structure didn't settle, or rearranged the whole cell, and is left out.", "These further numbers aren't settled. States at a charge of +3 and +2 aren't counted, since the whole cell rearranged. If they are counted, then by r²SCAN's own states, at +3, +2, +1, 0 and −1, (+3/+2) lies 1.16 eV above the valence-band top, and (+2/0) lies 1.96 eV above the valence-band top.", "The remaining notes are on the crystal's structure and ground state.", "The crystal's relaxation began in space group P3 with 42 atoms in the primitive cell, and ended within 0.03 Å of the higher symmetry of space group P321."]}, "run_times": {"this_property": ["Our DFT code, r²SCAN single point (42 atoms, 20 k-points): 30 s on 4 vCPUs (AMD EPYC).", "Our DFT code, r²SCAN single point (42 atoms, 81 k-points): 27 s on 16 vCPUs (AMD EPYC).", "Our DFT code, HSE06 single point with band energies (42 atoms, 16 k-points, bands at 2 k-points): 5.9 min on 16 vCPUs (AMD EPYC).", "Our DFT code, r²SCAN single point with band energies (42 atoms, 45 k-points, bands at 4 k-points): 21 s on 16 vCPUs (AMD EPYC).", "Our DFT code, r²SCAN DFPT Γ-point phonons, permittivity and Born charges with their ground state (42 atoms, 20 k-points, further k-points of its own for the field's response): 5.1 min on 16 vCPUs (AMD EPYC).", "pydefect, finite-size charge corrections, 18 runs: 2 to 3 s each on 4 vCPUs (AMD EPYC), summing to 37 s.", "Its runs, timed or not, include those on the perfect crystal, and any on an element, but not those behind its hull of competing phases."]}}